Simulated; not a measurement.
{"material": "amorphous Zr₀.₆Tm₀.₄O₁.₈ on 4H-SiC", "family": "amorphous insulators on GaN and silicon carbide", "design": {"channel": "4H-SiC", "host": "Zr", "guest": "Tm", "share": 0.4, "nitrogen": 0}, "what": "one cell of amorphous Zr₀.₆Tm₀.₄O₁.₈", "formula": "Tm14Zr21O63", "method": "Quenched from the melt with the learned potential PET-MAD, which also gave the vibrations, and relaxed with its cell in r²SCAN (our DFT code). The gap with vibrations is from one snapshot, so its difference from the gap at rest is noisy. A gap is at Γ. It passes over one filled level for every 20 anions, and up to as many empty ones that are spread over fewer than ten atoms. The optical permittivity is from r²SCAN in VASP.", "check_against_measurements": {"summary": "Barriers for holes were compared with 18 photoemission values from three groups, mostly of simple oxides on GaN. A change of insulator within one group's values was 0.63 eV off, against 1.03 eV for predicting no change, but among the metal oxides alone it was hardly better than predicting no change. Barriers for electrons failed the same check (1.6 eV off, no better than no change), and oxynitrides, the interface's own dipole and the other properties are unchecked.", "properties": {"barrier for holes": {"bar": "missed, with an error in a change of 0.63 eV, where 0.5 was allowed and predicting no change gives 1.03", "least_change_taken_as_resolved": "0.65 eV"}}, "failed": {"barrier for electrons": "an error in a change of 1.63 eV, against a bar of 0.50 and 1.60 for predicting no change"}}, "known_limit": "Against 12 measured cases on GaN and SiC, ten of this method's conduction edges were within about 0.8 eV, as often high as low. MgO's was about 3 eV too low, and that of an oxide of Al and Ti 1.5 eV too high. So a change in the barrier for electrons between insulators was no better than predicting none. Where our DFT code holds a lanthanide's 4f shell in the core, it uses pslibrary's PAW files with an added f projector. That projector was set by agreement with VASP, so a repeat in VASP isn't wholly independent.", "caveats": ["The learned potential treated Tm as Lu. DFT has Tm with its 4f shell in the core, so the edges leave out any 4f levels.", "By our own rule, a cell is partly crystallised if its cations' strongest Bragg peak is over half a perfect crystal's. Glassy ones have 0.15 to 0.4 of it, and some lie between.", "The hybrid's gaps of these glasses can miss those of real films by about 2 eV either way. Silica's is 9.9 eV against a measured 8.9 (Afanas'ev and Stesmans, 2000), and MgO's barriers on GaN are 2.3 eV for holes and 0.1 for electrons, against a measured 1.2 and 2.8 (Supardan and colleagues, 2019)."], "quench_ps": 13.8, "partly_crystallised": false, "density_g_cm3": 6.606, "optical_permittivity_zz": 4.131, "gap_ev": {"r2scan": 4.423, "hse06": 5.492, "dielectric_dependent_pbe0": 6.182, "dielectric_dependent_pbe0_with_vibrations": 5.931}, "cations": {"Tm": {"anions_around": 6.786, "median_bond_angstrom": 2.255}, "Zr": {"anions_around": 6.143, "median_bond_angstrom": 2.116}}, "largest_force_left_ev_angstrom": 0.024, "structure_from_learned_potential": {"lattice_angstrom": [[11.013, 0.0, 0.0], [0.0, 11.013, 0.0], [0.0, 0.0, 11.013]], "sites_fractional": [["O", 0.526, 0.9918, 0.0262], ["Zr", 0.9499, 0.2196, 0.7274], ["O", 0.6517, 0.3824, 0.4024], ["O", 0.8077, 0.3278, 0.6574], ["Zr", 0.6973, 0.5615, 0.0676], ["Zr", 0.034, 0.932, 0.794], ["O", 0.1187, 0.2196, 0.6811], ["Zr", 0.4394, 0.8553, 0.1412], ["O", 0.6538, 0.64, 0.475], ["O", 0.143, 0.5233, 0.356], ["Tm", 0.1998, 0.377, 0.2374], ["O", 0.0311, 0.5338, 0.8438], ["O", 0.2037, 0.9537, 0.7374], ["O", 0.3207, 0.9731, 0.5083], ["O", 0.6073, 0.8734, 0.5293], ["Tm", 0.8417, 0.6383, 0.7974], ["Tm", 0.4153, 0.5785, 0.0305], ["Zr", 0.9122, 0.071, 0.2948], ["O", 0.3167, 0.9605, 0.2445], ["Zr", 0.1741, 0.7455, 0.038], ["O", 0.9935, 0.0994, 0.1265], ["O", 0.3157, 0.7072, 0.153], ["Zr", 0.2928, 0.2913, 0.9827], ["Tm", 0.6561, 0.8588, 0.9373], ["O", 0.1474, 0.6749, 0.6489], ["O", 0.374, 0.4095, 0.1255], ["O", 0.501, 0.2122, 0.2347], ["O", 0.9604, 0.0599, 0.617], ["O", 0.0913, 0.8627, 0.1686], ["Zr", 0.1989, 0.537, 0.7713], ["O", 0.8238, 0.186, 0.4035], ["O", 0.8025, 0.4772, 0.9084], ["Tm", 0.8016, 0.3366, 0.2686], ["O", 0.9317, 0.8109, 0.7143], ["O", 0.9595, 0.2778, 0.9128], ["O", 0.2674, 0.6417, 0.9091], ["O", 0.0062, 0.3711, 0.2187], ["O", 0.8391, 0.8257, 0.4907], ["O", 0.8669, 0.483, 0.3941], ["Zr", 0.2824, 0.8094, 0.6181], ["Zr", 0.2791, 0.5551, 0.4754], ["Tm", 0.7822, 0.9314, 0.6369], ["Tm", 0.3623, 0.1238, 0.3441], ["O", 0.5529, 0.569, 0.1878], ["O", 0.3723, 0.4297, 0.3828], ["O", 0.5541, 0.3395, 0.6692], ["Zr", 0.6555, 0.3864, 0.8173], ["O", 0.7973, 0.6845, 0.2327], ["Zr", 0.9897, 0.7328, 0.5431], ["Zr", 0.9735, 0.5648, 0.2725], ["O", 0.0356, 0.8355, 0.942], ["O", 0.8973, 0.588, 0.6112], ["O", 0.8289, 0.9186, 0.2711], ["O", 0.3949, 0.1217, 0.7132], ["O", 0.158, 0.4076, 0.0387], ["O", 0.567, 0.4942, 0.9356], ["O", 0.8011, 0.9572, 0.0124], ["Zr", 0.9812, 0.4427, 0.0037], ["Tm", 0.174, 0.8572, 0.3459], ["O", 0.3046, 0.3864, 0.8253], ["O", 0.5287, 0.7405, 0.0175], ["O", 0.2531, 0.2002, 0.1888], ["Tm", 0.3648, 0.0211, 0.8728], ["O", 0.912, 0.0645, 0.8314], ["O", 0.4556, 0.2118, 0.9587], ["O", 0.2854, 0.8981, 0.0072], ["O", 0.2918, 0.736, 0.4412], ["Tm", 0.6703, 0.229, 0.5355], ["Zr", 0.8613, 0.1326, 0.0007], ["O", 0.6614, 0.0784, 0.6564], ["O", 0.1119, 0.8776, 0.5386], ["O", 0.4366, 0.8714, 0.7191], ["O", 0.0327, 0.6281, 0.0989], ["O", 0.7064, 0.2261, 0.9267], ["Zr", 0.5143, 0.4053, 0.2625], ["O", 0.2288, 0.4457, 0.6098], ["Zr", 0.1468, 0.0751, 0.5529], ["O", 0.2497, 0.2077, 0.4787], ["Zr", 0.7062, 0.7886, 0.3599], ["O", 0.2173, 0.1293, 0.9439], ["O", 0.6971, 0.8017, 0.7598], ["O", 0.6807, 0.5528, 0.7091], ["O", 0.0234, 0.7213, 0.3643], ["O", 0.3816, 0.6417, 0.6347], ["Zr", 0.4945, 0.0129, 0.5978], ["Tm", 0.3561, 0.2931, 0.6386], ["Zr", 0.5895, 0.1813, 0.0777], ["Tm", 0.5651, 0.7111, 0.6435], ["O", 0.6488, 0.3627, 0.1362], ["Tm", 0.1785, 0.0391, 0.1143], ["O", 0.5663, 0.8552, 0.2675], ["O", 0.4996, 0.1557, 0.4821], ["O", 0.0823, 0.0447, 0.3708], ["O", 0.7811, 0.709, 0.9822], ["Tm", 0.9, 0.8147, 0.1119], ["O", 0.8478, 0.4831, 0.1342], ["Zr", 0.7521, 0.4999, 0.5364], ["O", 0.7713, 0.1608, 0.1638]]}, "structure_after_r2scan": {"lattice_angstrom": [[10.935, -0.076, -0.368], [-0.076, 11.216, -0.117], [-0.368, -0.117, 10.854]], "sites_fractional": [["O", 0.4965, 0.9708, 0.0187], ["Zr", 0.9638, 0.2184, 0.7198], ["O", 0.6597, 0.3878, 0.41], ["O", 0.8247, 0.3348, 0.6489], ["Zr", 0.6944, 0.5781, 0.0725], ["Zr", 0.0691, 0.9359, 0.841], ["O", 0.1376, 0.2211, 0.6913], ["Zr", 0.439, 0.8475, 0.1425], ["O", 0.6805, 0.6428, 0.4679], ["O", 0.1411, 0.5235, 0.3526], ["Tm", 0.1906, 0.3718, 0.2396], ["O", 0.0263, 0.5242, 0.8493], ["O", 0.2075, 0.9575, 0.7306], ["O", 0.3359, 0.9667, 0.508], ["O", 0.6151, 0.8764, 0.5318], ["Tm", 0.8607, 0.6589, 0.8172], ["Tm", 0.4062, 0.5676, 0.0278], ["Zr", 0.9096, 0.0793, 0.2912], ["O", 0.3153, 0.9573, 0.2334], ["Zr", 0.1512, 0.7273, 0.0373], ["O", 0.9687, 0.0517, 0.1048], ["O", 0.3091, 0.7089, 0.1467], ["Zr", 0.2761, 0.2817, 0.9888], ["Tm", 0.6179, 0.8489, 0.9104], ["O", 0.1657, 0.6779, 0.65], ["O", 0.3679, 0.4041, 0.1289], ["O", 0.5003, 0.215, 0.2417], ["O", 0.9664, 0.0809, 0.5926], ["O", 0.0814, 0.8469, 0.1636], ["Zr", 0.185, 0.5317, 0.7737], ["O", 0.8216, 0.19, 0.3988], ["O", 0.8027, 0.4944, 0.9195], ["Tm", 0.8045, 0.3394, 0.2695], ["O", 0.9696, 0.8378, 0.7155], ["O", 0.9434, 0.2737, 0.9074], ["O", 0.258, 0.6402, 0.9076], ["O", 0.9938, 0.3406, 0.2016], ["O", 0.8503, 0.8404, 0.4975], ["O", 0.8873, 0.4796, 0.3992], ["Zr", 0.2993, 0.8111, 0.6174], ["Zr", 0.2851, 0.5578, 0.4796], ["Tm", 0.8074, 0.9433, 0.6528], ["Tm", 0.3636, 0.119, 0.3457], ["O", 0.5524, 0.5645, 0.192], ["O", 0.3729, 0.4331, 0.386], ["O", 0.5521, 0.3354, 0.6721], ["Zr", 0.657, 0.399, 0.8181], ["O", 0.7994, 0.6985, 0.2278], ["Zr", 0.0021, 0.7477, 0.5544], ["Zr", 0.9705, 0.5802, 0.2779], ["O", 0.9942, 0.7937, 0.9373], ["O", 0.9118, 0.6068, 0.6254], ["O", 0.8198, 0.9315, 0.2729], ["O", 0.4013, 0.1192, 0.7141], ["O", 0.149, 0.3967, 0.0416], ["O", 0.5624, 0.4959, 0.9335], ["O", 0.76, 0.9669, 0.9819], ["Zr", 0.9677, 0.4316, 0.0148], ["Tm", 0.1787, 0.8548, 0.342], ["O", 0.2991, 0.392, 0.8418], ["O", 0.5195, 0.7291, 0.0202], ["O", 0.2468, 0.1978, 0.1856], ["Tm", 0.3577, 0.0246, 0.8722], ["O", 0.9281, 0.0574, 0.822], ["O", 0.4357, 0.1969, 0.9671], ["O", 0.2195, 0.8949, 0.9718], ["O", 0.2928, 0.7336, 0.4386], ["Tm", 0.678, 0.2314, 0.5332], ["Zr", 0.8405, 0.1295, 0.9785], ["O", 0.6812, 0.0864, 0.664], ["O", 0.1275, 0.8814, 0.5296], ["O", 0.4592, 0.8779, 0.7411], ["O", 0.0381, 0.5998, 0.1048], ["O", 0.6906, 0.2363, 0.9247], ["Zr", 0.5126, 0.4075, 0.2702], ["O", 0.2349, 0.4502, 0.6116], ["Zr", 0.1539, 0.0717, 0.5575], ["O", 0.2588, 0.2011, 0.4861], ["Zr", 0.7156, 0.7952, 0.3652], ["O", 0.1924, 0.1195, 0.9407], ["O", 0.7232, 0.7992, 0.7542], ["O", 0.6916, 0.5514, 0.7041], ["O", 0.0222, 0.7277, 0.3708], ["O", 0.404, 0.6531, 0.6244], ["Zr", 0.511, 0.0149, 0.6064], ["Tm", 0.3495, 0.2937, 0.6557], ["Zr", 0.5859, 0.1944, 0.0842], ["Tm", 0.5904, 0.7085, 0.627], ["O", 0.6399, 0.3599, 0.1398], ["Tm", 0.1637, 0.0335, 0.1182], ["O", 0.5661, 0.853, 0.272], ["O", 0.5157, 0.1375, 0.4766], ["O", 0.0902, 0.0445, 0.355], ["O", 0.7593, 0.7204, 0.9837], ["Tm", 0.8792, 0.844, 0.1015], ["O", 0.8394, 0.4892, 0.1475], ["Zr", 0.7785, 0.502, 0.542], ["O", 0.7748, 0.1657, 0.1542]]}, "run_times": ["r²SCAN and HSE06 on the channel's crystal in our DFT code (8 atoms): 8 s on 16 vCPUs (Intel Xeon).", "melt, quench and vibrations of the glass with PET-MAD, 6 runs (98 atoms): 2,028 to 2,115 s each on 4 vCPUs (AMD EPYC).", "r²SCAN relaxation of the glass in our DFT code, 6 runs (98 atoms): 185 to 569 s each on 16 vCPUs (AMD EPYC, Intel Xeon).", "levels of the glass in our DFT code, once with HSE06 and twice with dielectric-dependent PBE0, 6 runs (98 atoms): 231 to 616 s each on 16 vCPUs (AMD EPYC, Intel Xeon).", "melt and quench of the insulator on the channel with PET-MAD, 10 runs (278 atoms): 1,113 to 1,383 s each on 16 vCPUs (AMD EPYC, Intel Xeon).", "r²SCAN relaxation of the stack in our DFT code, 10 runs (374 atoms): 397 to 728 s each on 16 vCPUs (Intel Xeon)."]}